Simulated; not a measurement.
{"formula": "TaIrPd", "space_group": "Cmcm", "property": "Mössbauer parameters", "of": {"nucleus": "193Ir"}, "method": {"name": "r²SCAN", "program": "dft", "known_error": "These runs use's own PAW data, which differ from the ground state's."}, "notes": ["Spin–orbit coupling is left out, which can move the gradients at and beside Ta and Ir. In our tests it moved some heavy elements' by next to nothing, and Bi's in Bi₂Se₃ by over half.", "Where the asymmetry is near 1, the signs and Vzz's axis say little."], "caution": "The crystal's structure or ground state is in some doubt; see the notes after the results.", "structure": {"cell": {"a": 2.991, "b": 14.124, "c": 4.403}, "sites": [["Ta", "4c", 0, 0.1027, 0.25], ["Ir", "4c", 0, 0.4384, 0.25], ["Pd", "4c", 0, 0.7679, 0.25]], "relaxed_in": "r²SCAN", "starting_structure": "a calculated one from the Alexandria database"}, "values": {"sites": {"Ir": {"isomer_shift_mm_per_s": 0.85, "quadrupole_splitting_mm_per_s": 2.26, "Vzz_1e21_V_per_m2": 12.8, "asymmetry": 0.98}}}, "ground_state": {"method": "r²SCAN", "program": "dft", "energy_above_hull_meV_per_atom": 22, "magnetic_order": "none"}, "notes_on_the_results": {"notes": ["The parameters are for atoms at rest. Velocities are for the γ ray of 73 keV. The splitting has the sign of eQVzz, for the ground level's tabulated quadrupole moment Q of +751 mb (Stone, IAEA, INDC(NDS)-0833, 2021).", "At Ir the asymmetry is so near 1 that the quadrupole splitting and Vzz have no sign.", "By Löwdin's projections in the DFT code, Ir's d orbitals hold 7.94 electrons, and dxy + dx²−y² − (dxz + dyz)/2 − dz² is +0.02, with z along the axis of Vzz. These counts move charge from anions to cations, so they compare only between sites with like neighbours, and to about 0.03 electron. A positive imbalance makes Vzz more positive, but uneven p orbitals, which aren't counted, often outweigh it.", "The isomer shift is against Ir metal, from the density at the nucleus by a straight line that is fitted to the measured shifts of 7 sites. So few sites make the known error itself unsure, and five of them are complex ions, which we calculated in salts of our own choice.", "The remaining notes are on the crystal's structure and ground state.", "The crystal's relaxation moved far from the starting structure."]}, "run_times": {"this_property": ["r²SCAN single point with electric field gradients (6 atoms, 4,160 k-points): 90 s on 4 vCPUs (Intel Xeon).", "r²SCAN single point with electric field gradients on a coarser k-mesh as a check (6 atoms, 2,000 k-points): 92 s on 4 vCPUs (Intel Xeon).", "r²SCAN single point (6 atoms, 960 k-points): 33 s on 4 vCPUs (AMD EPYC).", "Together these used 14 vCPU-minutes."]}}